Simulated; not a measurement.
{"formula": "V2C", "space_group": "Pbcn", "property": "sound speeds, the Debye temperature, and rough estimates of the thermal conductivity", "method": {"name": "Christoffel's equation for sound, starting from the crystal as relaxed in LDA", "program": "dft", "run_in": "LDA", "by_quantity": ["Debye temperature, longitudinal speed of sound, transverse speed of sound: LDA, from the elastic constants"], "in_general": "The elastic constants, from strained cells in the ground state's own method, give the speeds and the Debye temperature. Cahill's model gives the conductivity of a glass, and Slack's formula a rough one for the crystal, with no scattering calculated and the anharmonicity guessed from Poisson's ratio. In our test on 51 measured crystals, with r²SCAN's elastic constants, Slack's was typically off by a factor of 2.6, either way. The ground state's own program gives the stresses. Our own scripts fit the elastic constants to them, and apply the published formulas."}, "values": {"longitudinal_sound_speed_of_a_polycrystal_in_km/s": 8.64, "shear_sound_speed_of_a_polycrystal_in_km/s": 4.67, "Debye_mean_of_the_sound_speeds_in_km/s": 5.21, "highest_sound_speed_in_any_direction_in_km/s": 8.85, "lowest_sound_speed_in_any_direction_in_km/s": 4.28, "acoustic_impedance_of_a_polycrystal_in_MRayl": 52.5, "Debye_temperature_from_the_elastic_constants_in_K": 711, "least_lattice_thermal_conductivity_at_300_K_by_Cahill's_model_in_W/(m_K)": 1.5, "lattice_thermal_conductivity_at_300_K_by_Slack's_formula_in_W/(m_K)": null}, "structure": {"cell": {"a": 4.468, "b": 5.633, "c": 4.944}, "sites": [["V", "8d", 0.2449, 0.118, 0.0763], ["C", "4c", 0, 0.3732, 0.25]], "relaxed_in": "LDA", "starting_structure": "a measured one from the Crystallography Open Database"}, "notes_on_the_results": {"notes": ["Sound, from the elastic constants by the DFT code's LDA: in a polycrystal 8.64 km/s lengthwise and 4.67 in shear, from a bulk modulus of 276 GPa, a shear modulus of 133 GPa and a density of 6.08 g/cm³. Its acoustic impedance is 52.5 MRayl.", "The three waves' speeds in km/s are 8.59, 4.98 and 4.80 along a; 8.41, 4.98 and 4.50 along b; 8.77, 4.80 and 4.50 along c. Over all directions they range from 4.28 to 8.85.", "Debye temperature: 711 K, from a mean speed of 5.21 km/s, which is over the single crystal's directions and weights the slowest waves most.", "Cahill's model gives 1.50 W/(m K) at 300 K for the conductivity that its lattice would have as a glass, which is roughly the least that it could have.", "In LDA it is a metal, whose electrons carry and scatter heat, so Slack's estimate is left out."]}, "run_times": {"this_calculation": ["LDA relaxation in a fixed cell for the elastic constants, 6 runs (12 atoms, 2,520 k-points): from 55 s (5 steps) to 3.7 min (4 steps) on 16 vCPUs, summing to 12 min."]}}